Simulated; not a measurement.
{"series": "Responses to fields and strains: HfO2 with 2 Al on cation sites, 1 anion vacancy and n uncompensated anion vacancies, in a cell of 32 formula units, stress-free", "what_changes": "the number n", "about": "These values are gathered from the members' own records, and the series may have further members that aren't given here. A pair of members is compared in the methods that have both. The methods disagree on it if two put it in opposite orders, each by more than any stated margin, and it's otherwise too close to tell if one is within that margin. Signs are counted likewise. A percentage is null where the mean size is within the margin. Agreement between methods doesn't show that they're right.", "quantities": [{"quantity": "the polar phase's mean static permittivity", "methods_and_checks": ["DFT, for one domain at 0 K, from structures that the learned potential PET-MAD proposed. Each functional has its own relaxations. Against measurements, the static permittivity of stress-free cells in r²SCAN+rVV10 had errors of −31 to +145% (8 values) in HfO2 and its alloys and −11 to +27% (6 values) in ZrO2 and its alloys."], "members": [{"member": "n = 0 (Hf30Al2O63)", "r²SCAN+rVV10": 23.1, "r²SCAN": 23.3, "PBEsol": 24.4, "LDA": 23.2, "HSE06": 22.4}, {"member": "n = 1 (Hf30Al2O62)", "r²SCAN+rVV10": 22.4, "r²SCAN": 22.9, "PBEsol": 23.5, "LDA": 22.0, "HSE06": 21.8}, {"member": "n = 2 (Hf30Al2O61)", "r²SCAN+rVV10": 21.3, "r²SCAN": 21.8, "PBEsol": 22.7, "LDA": 21.8, "HSE06": 21.0}], "agreement": {"margin": 0.2, "all methods": {"on_each_member's_sign": {"agree": 3, "disagree": 0}, "on_each_pair's_order": {"agree": 2, "disagree": 0, "too_close_to_tell": 1}}, "r²SCAN against r²SCAN+rVV10": {"on_each_member's_sign": {"agree": 3, "disagree": 0}, "on_each_pair's_order": {"agree": 3, "disagree": 0}, "mean_difference": 0.4, "mean_absolute_difference_as_percent_of_the_mean_size": 1.8, "mean_absolute_difference_in_changes_between_members_as_percent_of_their_mean_size": 16.7}, "PBEsol against r²SCAN+rVV10": {"on_each_member's_sign": {"agree": 3, "disagree": 0}, "on_each_pair's_order": {"agree": 3, "disagree": 0}, "mean_difference": 1.27, "mean_absolute_difference_as_percent_of_the_mean_size": 5.7, "mean_absolute_difference_in_changes_between_members_as_percent_of_their_mean_size": 16.7}, "LDA against r²SCAN+rVV10": {"on_each_member's_sign": {"agree": 3, "disagree": 0}, "on_each_pair's_order": {"agree": 2, "disagree": 0, "too_close_to_tell": 1}, "mean_difference": 0.0667, "mean_absolute_difference_as_percent_of_the_mean_size": 1.5, "mean_absolute_difference_in_changes_between_members_as_percent_of_their_mean_size": 50.0}, "HSE06 against r²SCAN+rVV10": {"on_each_member's_sign": {"agree": 3, "disagree": 0}, "on_each_pair's_order": {"agree": 3, "disagree": 0}, "mean_difference": -0.533, "mean_absolute_difference_as_percent_of_the_mean_size": 2.4, "mean_absolute_difference_in_changes_between_members_as_percent_of_their_mean_size": 22.2}}}, {"quantity": "the polar phase's e33, in C/m²", "methods_and_checks": ["DFT, for one domain at 0 K, from structures that the learned potential PET-MAD proposed. Each functional has its own relaxations. Signs are for an axis along the polarisation, as counted from the fluorite structure. This quantity wasn't checked against measurements in HfO2 or ZrO2."], "members": [{"member": "n = 0 (Hf30Al2O63)", "r²SCAN+rVV10": -1.47, "r²SCAN": -1.22, "PBEsol": -1.45, "LDA": -1.34, "HSE06": -1.2}, {"member": "n = 1 (Hf30Al2O62)", "r²SCAN+rVV10": -1.51, "r²SCAN": -1.41, "PBEsol": -1.35, "LDA": -1.26, "HSE06": -1.29}, {"member": "n = 2 (Hf30Al2O61)", "r²SCAN+rVV10": -1.15, "r²SCAN": -1.06, "PBEsol": -1.13, "LDA": -1.24, "HSE06": -1.05}], "agreement": {"margin": 0.015, "all methods": {"on_each_member's_sign": {"agree": 3, "disagree": 0}, "on_each_pair's_order": {"agree": 2, "disagree": 1}}, "r²SCAN against r²SCAN+rVV10": {"on_each_member's_sign": {"agree": 3, "disagree": 0}, "on_each_pair's_order": {"agree": 3, "disagree": 0}, "mean_difference": 0.147, "mean_absolute_difference_as_percent_of_the_mean_size": 10.7, "mean_absolute_difference_in_changes_between_members_as_percent_of_their_mean_size": 44.4}, "PBEsol against r²SCAN+rVV10": {"on_each_member's_sign": {"agree": 3, "disagree": 0}, "on_each_pair's_order": {"agree": 2, "disagree": 1}, "mean_difference": 0.0667, "mean_absolute_difference_as_percent_of_the_mean_size": 4.8, "mean_absolute_difference_in_changes_between_members_as_percent_of_their_mean_size": 38.9}, "LDA against r²SCAN+rVV10": {"on_each_member's_sign": {"agree": 3, "disagree": 0}, "on_each_pair's_order": {"agree": 2, "disagree": 1}, "mean_difference": 0.0967, "mean_absolute_difference_as_percent_of_the_mean_size": 11.4, "mean_absolute_difference_in_changes_between_members_as_percent_of_their_mean_size": 94.4}, "HSE06 against r²SCAN+rVV10": {"on_each_member's_sign": {"agree": 3, "disagree": 0}, "on_each_pair's_order": {"agree": 3, "disagree": 0}, "mean_difference": 0.197, "mean_absolute_difference_as_percent_of_the_mean_size": 14.3, "mean_absolute_difference_in_changes_between_members_as_percent_of_their_mean_size": 47.2}}}, {"quantity": "the polar phase's d33 with its plane clamped, in pm/V", "methods_and_checks": ["DFT, for one domain at 0 K, from structures that the learned potential PET-MAD proposed. Each functional has its own relaxations. Signs are for an axis along the polarisation, as counted from the fluorite structure. This quantity wasn't checked against measurements in HfO2 or ZrO2."], "members": [{"member": "n = 0 (Hf30Al2O63)", "r²SCAN+rVV10": -4.12, "r²SCAN": -3.17, "PBEsol": -4.29, "LDA": -3.41, "HSE06": -3.04}, {"member": "n = 1 (Hf30Al2O62)", "r²SCAN+rVV10": -4.23, "r²SCAN": -4.01, "PBEsol": -3.8, "LDA": -3.19, "HSE06": -3.44}, {"member": "n = 2 (Hf30Al2O61)", "r²SCAN+rVV10": -2.92, "r²SCAN": -2.68, "PBEsol": -3.04, "LDA": -3.21, "HSE06": -2.64}], "agreement": {"margin": 0.05, "all methods": {"on_each_member's_sign": {"agree": 3, "disagree": 0}, "on_each_pair's_order": {"agree": 1, "disagree": 1, "too_close_to_tell": 1}}, "r²SCAN against r²SCAN+rVV10": {"on_each_member's_sign": {"agree": 3, "disagree": 0}, "on_each_pair's_order": {"agree": 3, "disagree": 0}, "mean_difference": 0.47, "mean_absolute_difference_as_percent_of_the_mean_size": 12.5, "mean_absolute_difference_in_changes_between_members_as_percent_of_their_mean_size": 55.7}, "PBEsol against r²SCAN+rVV10": {"on_each_member's_sign": {"agree": 3, "disagree": 0}, "on_each_pair's_order": {"agree": 2, "disagree": 1}, "mean_difference": 0.0467, "mean_absolute_difference_as_percent_of_the_mean_size": 6.4, "mean_absolute_difference_in_changes_between_members_as_percent_of_their_mean_size": 45.8}, "LDA against r²SCAN+rVV10": {"on_each_member's_sign": {"agree": 3, "disagree": 0}, "on_each_pair's_order": {"agree": 1, "disagree": 1, "too_close_to_tell": 1}, "mean_difference": 0.487, "mean_absolute_difference_as_percent_of_the_mean_size": 18.1, "mean_absolute_difference_in_changes_between_members_as_percent_of_their_mean_size": 101.5}, "HSE06 against r²SCAN+rVV10": {"on_each_member's_sign": {"agree": 3, "disagree": 0}, "on_each_pair's_order": {"agree": 3, "disagree": 0}, "mean_difference": 0.717, "mean_absolute_difference_as_percent_of_the_mean_size": 19.1, "mean_absolute_difference_in_changes_between_members_as_percent_of_their_mean_size": 61.1}}}, {"quantity": "the tetragonal phase's mean static permittivity", "methods_and_checks": ["DFT, for one domain at 0 K, from structures that the learned potential PET-MAD proposed. Each functional has its own relaxations. Against measurements, the static permittivity of stress-free cells in r²SCAN+rVV10 had errors of −31 to +145% (8 values) in HfO2 and its alloys and −11 to +27% (6 values) in ZrO2 and its alloys."], "members": [{"member": "n = 0 (Hf30Al2O63)", "note": "In every method the tetragonal cell has distorted with the cell's own period, and only 46 to 50% of the Hf and Zr that could have eight bonds keep them. That can halve its permittivity.", "r²SCAN+rVV10": 28.7, "r²SCAN": 29.8, "PBEsol": 31.0, "LDA": 28.9, "HSE06": 29.0}, {"member": "n = 1 (Hf30Al2O62)", "note": "In every method the tetragonal cell has distorted with the cell's own period, and only 44% of the Hf and Zr that could have eight bonds keep them. That can halve its permittivity. In r²SCAN+rVV10 the tetragonal cell would deform if it were wholly free, so its permittivity is only that of a held cell. The other methods weren't tested for that.", "PBEsol": 29.3, "LDA": 27.4, "HSE06": 27.7}, {"member": "n = 2 (Hf30Al2O61)", "note": "In every method the tetragonal cell has distorted with the cell's own period, and only 43 to 48% of the Hf and Zr that could have eight bonds keep them. That can halve its permittivity.", "r²SCAN+rVV10": 25.7, "r²SCAN": 26.8, "PBEsol": 27.9, "LDA": 26.0, "HSE06": 26.1}]}, {"quantity": "the monoclinic phase's mean static permittivity", "methods_and_checks": ["DFT, for one domain at 0 K, from structures that the learned potential PET-MAD proposed. Each functional has its own relaxations. Against measurements, the static permittivity of stress-free cells in r²SCAN+rVV10 had errors of −31 to +145% (8 values) in HfO2 and its alloys and −11 to +27% (6 values) in ZrO2 and its alloys."], "members": [{"member": "n = 0 (Hf30Al2O63)", "r²SCAN+rVV10": 17.0, "r²SCAN": 17.3, "PBEsol": 17.8, "LDA": 17.2, "HSE06": 16.7}, {"member": "n = 1 (Hf30Al2O62)", "r²SCAN+rVV10": 17.1, "r²SCAN": 17.3, "PBEsol": 18.0, "LDA": 17.4, "HSE06": 16.7}, {"member": "n = 2 (Hf30Al2O61)", "r²SCAN+rVV10": 17.0, "r²SCAN": 17.3, "PBEsol": 18.0, "LDA": 17.3, "HSE06": 16.7}], "agreement": {"margin": 0.2, "all methods": {"on_each_member's_sign": {"agree": 3, "disagree": 0}, "on_each_pair's_order": {"agree": 0, "disagree": 0, "too_close_to_tell": 3}}, "r²SCAN against r²SCAN+rVV10": {"on_each_member's_sign": {"agree": 3, "disagree": 0}, "on_each_pair's_order": {"agree": 0, "disagree": 0, "too_close_to_tell": 3}, "mean_difference": 0.267, "mean_absolute_difference_as_percent_of_the_mean_size": 1.6, "mean_absolute_difference_in_changes_between_members_as_percent_of_their_mean_size": null}, "PBEsol against r²SCAN+rVV10": {"on_each_member's_sign": {"agree": 3, "disagree": 0}, "on_each_pair's_order": {"agree": 0, "disagree": 0, "too_close_to_tell": 3}, "mean_difference": 0.9, "mean_absolute_difference_as_percent_of_the_mean_size": 5.3, "mean_absolute_difference_in_changes_between_members_as_percent_of_their_mean_size": null}, "LDA against r²SCAN+rVV10": {"on_each_member's_sign": {"agree": 3, "disagree": 0}, "on_each_pair's_order": {"agree": 0, "disagree": 0, "too_close_to_tell": 3}, "mean_difference": 0.267, "mean_absolute_difference_as_percent_of_the_mean_size": 1.6, "mean_absolute_difference_in_changes_between_members_as_percent_of_their_mean_size": null}, "HSE06 against r²SCAN+rVV10": {"on_each_member's_sign": {"agree": 3, "disagree": 0}, "on_each_pair's_order": {"agree": 0, "disagree": 0, "too_close_to_tell": 3}, "mean_difference": -0.333, "mean_absolute_difference_as_percent_of_the_mean_size": 2.0, "mean_absolute_difference_in_changes_between_members_as_percent_of_their_mean_size": null}}}]}